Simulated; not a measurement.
{"formula": "CsKSnSeS2", "space_group": "C2/m", "property": "band gap", "method": {"name": "HSE06, without phonons or spin–orbit coupling, but for the values that name the coupling", "program": "dft", "known_error": "In our tests on 150 semiconductors to which it gave 1 to 4 eV, HSE06 missed the measured gap by 0.3 eV on average, and was up to about 1 eV too narrow in ionic ones."}, "notes": ["The change that spin–orbit coupling makes to the gap is from HSE06 made self-consistent with it.", "Coordinates of k are in the reciprocal axes of the conventional cell."], "structure": {"cell": {"a": 14.072, "b": 7.042, "c": 10.236, "beta": 127.69}, "sites": [["Cs", "4i", 0.2027, 0, 0.8342], ["K", "4i", 0.4212, 0, 0.6336], ["Sn", "4i", 0.1294, 0, 0.1973], ["Se", "4i", 0.1237, 0, 0.4326], ["S", "4g", 0, 0.2568, 0], ["S", "4i", 0.3168, 0, 0.2514]], "relaxed_in": "r²SCAN+rVV10", "starting_structure": "a calculated one from the Open Quantum Materials Database"}, "values": {"band_gap_eV": 3.04, "gap_type": "indirect", "valence_top_at": "zone-boundary point k = (1, 0, 0)", "conduction_bottom_at": "Γ", "least_direct_gap_eV": 3.17, "least_direct_gap_at": "Γ", "band_gap_with_spin_orbit_eV": 3.0, "least_direct_gap_with_spin_orbit_eV": 3.1}, "ground_state": {"method": "r²SCAN+rVV10", "program": "dft", "energy_above_hull_meV_per_atom": 0, "band_gap_eV": 2.45, "band_gap_with_spin_orbit_eV": 2.42, "magnetic_order": "none"}, "notes_on_the_results": {"notes": ["The remaining notes are on the crystal's structure and ground state.", "The crystal's relaxation began in space group P-1 with 12 atoms in the primitive cell, and ended within 0.03 Å of the higher symmetry of space group C2/m."]}, "run_times": {"this_property": ["HSE06 single point with band energies (12 atoms, 36 k-points, bands at 7 k-points): 23 s on 32 vCPUs (Intel Xeon).", "HSE06 single point with band energies (12 atoms, 12 k-points, bands at 2 k-points): 22 s on 16 vCPUs (Intel Xeon).", "HSE06+SOC single point with band energies (12 atoms, 12 k-points, bands at 2 k-points): 1.9 min on 16 vCPUs (Intel Xeon).", "Together these used 49 vCPU-minutes."]}}